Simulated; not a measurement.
{"property": "formation energy and charge levels of a defect in a 2D semiconductor or insulator", "host": "monolayer MoS₂ (2H)", "formula": "MoS2", "defect": "Sb on a site of Mo beside a vacancy on a site of S", "symbol": "Sb_Mo–v_S", "series": ["Atoms on a site of Mo, beside a vacancy on a site of S, in monolayer MoS₂, with what is put in changing", "Monolayers with Sb on the site of a cation beside a vacancy on the site of an anion, with the host changing"], "method": "Plane-wave PAW DFT in our DFT code, on a free-standing monolayer that repeats only in its plane, with no symmetry and no vibrations. r²SCAN+rVV10 made 74 rough relaxations in a cell of 48 sites at one k-point, from different sites, remade bonds, random moves and net spins, and from the lowest neutral shapes among 120 relaxations in a learned potential. The search had no starts from the learned potential PET-MAD. In 3,051 other cases its starts gave a neutral form over 0.1 eV (4% of a typical gap) below the other first starts' in 1.0%, and such a form of another defect in 2.4%. That test covered only neutral states. r²SCAN+rVV10 relaxed the lowest few at each charge in the main cell of 108 sites at Γ, and HSE06, which has no dispersion here, relaxed the lowest few of those, and each charge's shape at the next. r²SCAN+rVV10 also tried HSE06's lowest. rev-vdW-DF2 relaxed only r²SCAN+rVV10's lowest, or failing that HSE06's. Each of these three functionals has its own lattice, which is held. Forces were brought under 0.025 eV/Å. The charges from −2 to +2 were tried. The screened hybrid is a single point on HSE06's structure. It is r²SCAN with a share of exact exchange that follows the sheet's calculated screening, from 6% at short range to 100% at long range. Spin–orbit coupling is only in the values that name it, which are single points with any moment along the normal. Each listed charge's lowest state in the main cell was tested by our DFT code's search for lower electronic states. A charged cell is corrected to a lone defect by our own form of the dielectric-slab correction (after Komsa and others, Phys. Rev. X 4, 031044), with r²SCAN+rVV10's static polarisabilities and the far atoms' potentials.", "lab_check_and_known_error": "This kind missed its lab check for levels, sites and ionisation energies, and passed it for the type of doping. The levels were measured by tunnelling in Mo and W dichalcogenides on substrates, while these sheets are free, and are themselves uncertain by 0.1 to 0.35 eV. With spin–orbit shifts added, HSE06's one-electron levels missed 21 measured depths by 0.30 eV on average (14% of the gap, against a mark of 10%), mostly by being shallower, and ordered 87% of clearly different pairs rightly. Its charge transition levels missed 12 by 0.29 eV (15%), the screened hybrid's by 0.27 (14%), and both ordered only 55% rightly. HSE06 had the measured type of doping in 24 of 26 cases, and the site, shape or spin in 10 of 14, some of them measured on thicker crystals, and two hosts' ionisation energies missed by 3% on average. Before doubtful measurements were set aside those were 25 of 29, 10 of 15 and, for three hosts, 6%. No formation energy was checked against a measurement. In r²SCAN+rVV10, and mostly in Mo and W dichalcogenides, a cell about twice as large moved formation energies and levels by 0.02 eV on average (under 1% of the mean energy or gap), though a shallow carrier's can move by 0.2. In that functional VASP repeated 49 formation energies to 0.02 eV on average (0.7% of their mean size), and 99 levels to under 0.01 eV (0.3% of the gap). In 59 cases from across this kind, a search with three times the starts found an HSE06 state that was over 0.1 eV lower (4% of a typical gap) at 10 of 195 charges, by up to 0.85 eV, though at none in a Mo or W dichalcogenide.", "definitions": "A defect counts as named while its guests stay near their sites and no other atom leaves its own by most of a bond. Other defects of the same atoms, such as swaps, weren't searched in full. Charge transition levels are thermodynamic, between the lowest shapes and spins found at each charge, and include the weakly screened energy of charging a sheet in vacuum. Of the band gaps, only the screened hybrid's and G₀W₀'s have that energy too, so a level just beyond another method's edge (a negative depth) can be inside a free sheet's gap. The screened hybrid's depths can be a few tenths of an eV too large, as its gap is mostly wider than G₀W₀'s and lacks spin–orbit coupling. A substrate or a dielectric would narrow the gap, and make donors and acceptors shallower. A carrier spreads over the cell if its mean weight on the outer half of the atoms is over 60% of that on all. A charge that is only such a carrier isn't counted, and a method that doesn't hold a charge has no value for its levels. A defect that is positive at mid-gap acts as a donor, and one that is negative as an acceptor, while a neutral one may still be a deep trap. There two charges are given where a level lies within 0.1 eV, and a neutral defect's spread carrier counts as given up. The screening length is 2π times the in-plane polarisability. One-electron levels are Kohn–Sham eigenvalues above that method's valence band, aligned by the far atoms with no charge correction. They're among the ten bands on either side of the last filled one, less those that spread over the cell. Without spin or spin–orbit coupling each holds two electrons. HSE06's solid reservoirs have r²SCAN+rVV10's cells, which are scaled to its own minimum unless they hold layers, chains or molecules. In a limit that is rich in one of the host's elements, the monolayer sets the other's, and no further compound is considered. A method in which the monolayer is unstable against its elements has no such limits. Heights count from the bent sheet, and nearest atoms are in Å from the defect's middle, with z along the normal. Moments are Hirshfeld's. A small v is a vacancy.", "notes": ["Sb_Mo–v_S(+1) is counted, in r²SCAN+rVV10 and the runs that start from it, with another shape. There: One Sb lies 0.50 Å along the normal and 0.59 Å sideways from a site of Mo, with 4 S at 2.49 (×2), 2.65 and 2.71 Å and 3 Mo at 2.77, 2.98 and 3.01 Å. From it, that site's other neighbours are 1 S at 3.30 Å. A site of S is empty, and around it Mo–Mo is 3.18 Å, against 3.17 Å in the perfect sheet. The two sites are 2.40 Å apart. The sheet bends by 0.1 Å across the cell.", "Sb_Mo–v_S(+1) has another spin within 0.05 eV in HSE06, so its spin is undecided.", "Sb_Mo–v_S(+1) has opposed moments in HSE06, which favours them, so it may be a broken-symmetry stand-in for the true spin state. Its largest moment is 0.5 μB there, and 0.0 in r²SCAN+rVV10.", "In HSE06 the level to the charge +2 lies well inside the valence band, and isn't listed."], "host_values": {"lattice_constants_Å": {"HSE06": [3.15], "r²SCAN+rVV10": [3.172], "rev-vdW-DF2": [3.17]}, "bonds_in_HSE06_Å": {"Mo–S": [2.39]}, "band_gap_eV": {"HSE06": 2.22, "screened hybrid": 2.75, "r²SCAN+rVV10": 1.77, "rev-vdW-DF2": 1.73, "r²SCAN+rVV10 with spin–orbit coupling": 1.73, "G₀W₀ from r²SCAN, on HSE06's structure": 2.49}, "valence_band_from_the_vacuum_eV": {"HSE06": -6.38, "screened hybrid": -6.66, "r²SCAN+rVV10": -6.16, "rev-vdW-DF2": -6.16, "r²SCAN+rVV10 with spin–orbit coupling": -6.12}, "static_screening_length_in_r²SCAN+rVV10_Å": 42.2, "formation_energy_eV_per_formula_unit": {"HSE06": -2.92, "r²SCAN+rVV10": -2.78, "rev-vdW-DF2": -2.68}}, "formation_energy_when_neutral_eV": {"from solid Sb (R-3m), bcc Mo and α-S": {"HSE06": 7.65, "r²SCAN+rVV10": 7.39, "rev-vdW-DF2": 7.2}, "on the two limits": "They are lower bounds, since a guest's own compounds with the host's elements may form first, which can raise them by several eV.", "Mo-rich, with Sb from solid Sb (R-3m)": {"HSE06": 6.19, "r²SCAN+rVV10": 6.0, "rev-vdW-DF2": 5.86}, "S-rich, with Sb from solid Sb (R-3m)": {"HSE06": 4.73, "r²SCAN+rVV10": 4.61, "rev-vdW-DF2": 4.53}}, "energy_to_part_it_into_its_two_neutral_defects_eV": {"HSE06": 1.38, "r²SCAN+rVV10": 1.35, "rev-vdW-DF2": 1.31}, "charge_with_the_Fermi_level_at_mid_gap": {"HSE06": "0 or -1", "screened hybrid": "0 or -1", "r²SCAN+rVV10": "0 or -1", "rev-vdW-DF2": "0 or -1"}, "charges_stable_within_the_gap": {"HSE06": [1, 0, -1], "screened hybrid": [1, 0, -1]}, "charge_transition_levels": [{"transition": "(+1/0)", "caution": "Some of these results are doubtful; see the notes after them.", "from_the_vacuum_eV": {"HSE06": -6.19, "screened hybrid": -6.18, "r²SCAN+rVV10": -6.16, "rev-vdW-DF2": -6.09, "r²SCAN+rVV10 with spin–orbit coupling": -6.15}, "above_the_valence_band_eV": {"HSE06": 0.19, "screened hybrid": 0.48, "r²SCAN+rVV10": 0.0, "rev-vdW-DF2": 0.07, "r²SCAN+rVV10 with spin–orbit coupling": -0.02}, "below_the_conduction_band_eV": {"HSE06": 2.04, "screened hybrid": 2.27, "r²SCAN+rVV10": 1.76, "rev-vdW-DF2": 1.66, "r²SCAN+rVV10 with spin–orbit coupling": 1.75}, "notes_on_the_results": {"caution": ["At the charge +1, r²SCAN+rVV10 has another shape or spin than HSE06, and rev-vdW-DF2 starts from that."]}}, {"transition": "(0/-1)", "from_the_vacuum_eV": {"HSE06": -5.22, "screened hybrid": -5.2, "r²SCAN+rVV10": -5.24, "rev-vdW-DF2": -5.31, "r²SCAN+rVV10 with spin–orbit coupling": -5.24}, "above_the_valence_band_eV": {"HSE06": 1.16, "screened hybrid": 1.46, "r²SCAN+rVV10": 0.92, "rev-vdW-DF2": 0.85, "r²SCAN+rVV10 with spin–orbit coupling": 0.88}, "below_the_conduction_band_eV": {"HSE06": 1.06, "screened hybrid": 1.3, "r²SCAN+rVV10": 0.85, "rev-vdW-DF2": 0.88, "r²SCAN+rVV10 with spin–orbit coupling": 0.85}}, {"transition": "(-1/-2)", "from_the_vacuum_eV": {"HSE06": -3.91, "screened hybrid": -3.9, "r²SCAN+rVV10": -3.92, "rev-vdW-DF2": -3.87, "r²SCAN+rVV10 with spin–orbit coupling": -3.92}, "above_the_valence_band_eV": {"HSE06": 2.46, "screened hybrid": 2.76, "r²SCAN+rVV10": 2.24, "rev-vdW-DF2": 2.29, "r²SCAN+rVV10 with spin–orbit coupling": 2.21}, "below_the_conduction_band_eV": {"HSE06": -0.24, "screened hybrid": -0.01, "r²SCAN+rVV10": -0.47, "rev-vdW-DF2": -0.56, "r²SCAN+rVV10 with spin–orbit coupling": -0.48}}], "agreement_of_the_methods": "HSE06, r²SCAN+rVV10 and rev-vdW-DF2 agree on the sign of the formation energy from the elements, and span 0.45 eV, or 6% of the largest. HSE06, screened hybrid, r²SCAN+rVV10 and rev-vdW-DF2 agree on its charge at mid-gap, though a level lies close to there. From the vacuum, the 4 functionals' (+1/0) levels span 0.10 eV, or 5% of HSE06's gap. From the vacuum, the 4 functionals' (0/-1) levels span 0.11 eV, or 5% of HSE06's gap. From the vacuum, the 4 functionals' (-1/-2) levels span 0.05 eV, or 2% of HSE06's gap.", "states": [{"charge": 1, "method": "HSE06", "net_spin_μB": 0, "structure": "One Sb lies 0.34 Å sideways from a site of Mo, with 5 S at 2.50, 2.55 (×2), 2.62 and 2.66 Å and 5 Mo at 2.86, 3.02, 3.09, 3.37 and 3.45 Å. A site of S is empty, and around it Mo–Mo is 3.12 Å, against 3.15 Å in the perfect sheet. The two sites are 2.38 Å apart.", "largest_moments_μB": ["Mo 0.46", "Mo -0.40", "Mo -0.30", "Mo 0.27", "Mo -0.12", "S 0.07", "S 0.05"], "Bader_charges_e": ["Sb +1.13"], "one_electron_levels_in_the_gap_eV": {"HSE06": ["0.11: up, filled, 64% on Mo, 33% on S", "0.86: up, empty, 66% on Mo, 26% on S, 8% on Sb", "1.39: up, empty, 55% on Mo, 40% on S, 5% on Sb", "1.71: up, empty, 66% on Mo, 29% on S, 5% on Sb", "0.04: down, filled, 64% on Mo, 34% on S", "0.92: down, empty, 61% on Mo, 35% on S, 5% on Sb", "1.35: down, empty, 45% on S, 44% on Mo, 11% on Sb", "1.71: down, empty, 70% on Mo, 26% on S"], "r²SCAN+rVV10 with spin–orbit coupling": ["0.04 (×2): filled", "0.50 (×2): empty", "0.90 (×2): empty", "0.98 (×2): empty"]}, "charge_correction_eV": 0.74, "nearest_atoms": ["Sb 0.07 -0.75 -0.02", "S -1.68 -2.01 -1.53", "S -1.71 -1.99 1.54", "S 1.56 -2.03 -1.57", "S 1.59 -2.03 1.57", "Mo 1.50 1.71 -0.16", "Mo -1.62 1.75 -0.21", "S -0.07 0.99 -1.90", "S -3.11 0.78 1.44", "S 3.01 0.80 1.48", "S -1.59 3.43 1.45", "Mo 3.14 -1.02 -0.03", "S 1.47 3.44 1.46", "Mo -3.29 -1.07 -0.04", "Mo -1.71 -3.84 0.02", "Mo 1.58 -3.85 0.02"], "next_states_found": [{"higher_by_eV": {"HSE06": 0.01}, "net_spin_μB": 2, "structure": "One Sb lies 0.33 Å sideways from a site of Mo, with 5 S at 2.51, 2.56 (×2), 2.60 and 2.65 Å and 5 Mo at 2.86, 3.02, 3.10, 3.35 and 3.46 Å. A site of S is empty, and around it Mo–Mo is 3.12 Å, against 3.15 Å in the perfect sheet. The two sites are 2.38 Å apart."}, {"higher_by_eV": {"HSE06": 0.08}, "net_spin_μB": 0, "structure": "One Sb lies 0.49 Å along the normal and 0.56 Å sideways from a site of Mo, with 4 S at 2.45, 2.47, 2.62 and 2.71 Å and 3 Mo at 2.77, 2.97 and 3.00 Å. From it, that site's other neighbours are 1 S at 3.25 Å. A site of S is empty, and around it Mo–Mo is 3.15 Å, against 3.15 Å in the perfect sheet. The two sites are 2.39 Å apart. The sheet bends by 0.1 Å across the cell."}]}, {"charge": 0, "method": "HSE06", "net_spin_μB": 1, "structure": "One Sb lies 0.33 Å sideways from a site of Mo, with 5 S at 2.52, 2.55 (×2) and 2.62 (×2) Å and 4 Mo at 2.90 (×2) and 3.21 (×2) Å. A site of S is empty, and around it Mo–Mo is 3.12 Å, against 3.15 Å in the perfect sheet. The two sites are 2.38 Å apart.", "largest_moments_μB": ["Mo 0.38", "Mo 0.38", "Sb 0.06"], "Bader_charges_e": ["Sb +1.15"], "one_electron_levels_in_the_gap_eV": {"HSE06": ["0.08: up, filled, 68% on Mo, 30% on S", "0.18: up, filled, 61% on Mo, 33% on S, 6% on Sb", "0.25: up, filled, 61% on Mo, 36% on S", "1.57: up, empty, 45% on Mo, 45% on S, 10% on Sb", "1.83: up, empty, 71% on Mo, 25% on S", "2.19: up, empty, 72% on Mo, 27% on S", "0.11: down, filled, 64% on Mo, 34% on S", "0.28: down, filled, 60% on Mo, 37% on S", "1.06: down, empty, 67% on Mo, 25% on S, 8% on Sb", "1.74: down, empty, 50% on Mo, 44% on S, 7% on Sb", "1.90: down, empty, 70% on Mo, 26% on S, 5% on Sb"], "r²SCAN+rVV10 with spin–orbit coupling": ["0.05: filled", "0.11: filled", "0.18: filled", "0.21: filled", "0.24: filled", "0.59: empty", "1.10: empty", "1.21: empty", "1.29: empty", "1.33: empty"]}, "nearest_atoms": ["Sb 0.00 -0.74 -0.08", "S 1.63 -2.02 1.53", "S -1.63 -2.02 1.53", "S 1.62 -2.04 -1.56", "S -1.62 -2.04 -1.56", "Mo -1.56 1.69 -0.18", "Mo 1.56 1.69 -0.18", "S 0.00 0.96 -1.93", "S -3.06 0.78 1.47", "S 3.07 0.78 1.47", "S -1.53 3.41 1.45", "S 1.53 3.41 1.45", "Mo -3.20 -1.03 -0.05", "Mo 3.20 -1.03 -0.05", "Mo 1.67 -3.85 0.01", "Mo -1.67 -3.85 0.01"]}, {"charge": -1, "method": "HSE06", "net_spin_μB": 0, "structure": "One Sb lies 0.37 Å sideways from a site of Mo, with 5 S at 2.52, 2.56 (×2) and 2.60 (×2) Å and 4 Mo at 2.87 (×2) and 3.21 (×2) Å. A site of S is empty, and around it Mo–Mo is 3.11 Å, against 3.15 Å in the perfect sheet. The two sites are 2.39 Å apart.", "Bader_charges_e": ["Sb +1.14"], "one_electron_levels_in_the_gap_eV": {"HSE06": ["0.17: filled, 64% on Mo, 34% on S", "0.41: filled, 58% on Mo, 39% on S", "0.56: filled, 67% on Mo, 26% on S, 7% on Sb", "1.76: empty, 49% on Mo, 42% on S, 8% on Sb", "1.94: empty, 70% on Mo, 26% on S"], "r²SCAN+rVV10 with spin–orbit coupling": ["0.17 (×2): filled", "0.35 (×2): filled", "0.49 (×2): filled", "1.29 (×2): empty", "1.38 (×2): empty"]}, "charge_correction_eV": 0.75, "nearest_atoms": ["Sb 0.00 -0.72 -0.04", "S -1.61 -2.04 1.52", "S 1.61 -2.04 1.52", "S 1.59 -2.06 -1.54", "S -1.59 -2.06 -1.54", "Mo -1.55 1.69 -0.18", "Mo 1.55 1.69 -0.18", "S 0.00 0.95 -1.92", "S 3.06 0.76 1.46", "S -3.06 0.76 1.46", "S -1.52 3.40 1.45", "S 1.52 3.40 1.45", "Mo 3.20 -1.06 -0.05", "Mo -3.20 -1.05 -0.05", "Mo -1.64 -3.88 0.00", "Mo 1.64 -3.88 0.00"]}, {"charge": -2, "method": "HSE06", "net_spin_μB": 1, "structure": "One Sb lies 0.12 Å along the normal and 0.47 Å sideways from a site of Mo, with 5 S at 2.52 and 2.62 (×4) Å and 4 Mo at 2.83 (×2) and 3.24 (×2) Å. A site of S is empty, and around it Mo–Mo is 3.27 Å, against 3.15 Å in the perfect sheet. The two sites are 2.39 Å apart.", "largest_moments_μB": ["Mo 0.61", "Mo 0.61", "Mo -0.12", "Mo -0.12", "Mo -0.08"], "Bader_charges_e": ["Sb +1.08"], "one_electron_levels_in_the_gap_eV": {"HSE06": ["0.30: up, filled, 61% on Mo, 37% on S", "0.52: up, filled, 58% on Mo, 39% on S", "0.67: up, filled, 67% on Mo, 25% on S, 8% on Sb", "0.87: up, filled, 65% on Mo, 30% on S, 6% on Sb", "1.91: up, empty, 48% on Mo, 43% on S, 9% on Sb", "0.07: down, filled, 65% on Mo, 34% on S", "0.44: down, filled, 67% on Mo, 31% on S", "0.63 (×2): down, filled, 60% on Mo, 34% on S, 6% on Sb", "2.12: down, empty, 49% on Mo, 43% on S, 8% on Sb"], "r²SCAN+rVV10 with spin–orbit coupling": ["0.05: filled", "0.29: filled", "0.40: filled", "0.48: filled", "0.54: filled", "0.59 (×2): filled", "0.92: filled", "1.47: empty", "1.62: empty"]}, "charge_correction_eV": 3.04, "nearest_atoms": ["Sb 0.00 -0.68 0.05", "S -1.57 -2.10 -1.49", "S 1.57 -2.10 -1.49", "S 1.63 -2.09 1.55", "S -1.63 -2.09 1.55", "S 0.00 0.90 -1.91", "Mo -1.64 1.62 -0.22", "Mo 1.64 1.62 -0.22", "S -1.54 3.34 1.42", "S 3.08 0.70 1.47", "S 1.54 3.34 1.42", "S -3.08 0.70 1.47", "Mo -3.21 -1.12 -0.04", "Mo 3.21 -1.12 -0.04", "Mo 1.66 -3.92 0.03", "Mo -1.66 -3.92 0.03"]}], "lowest_neutral_shapes_of_the_search": [{"method": "r²SCAN+rVV10, roughly, in the small cell", "above_the_lowest_eV": 0.0, "net_spin_μB": 1, "structure": "One Sb lies 0.37 Å sideways from a site of Mo, with 5 S at 2.54 (×2), 2.60, 2.66 and 2.69 Å and 4 Mo at 2.90 (×2), 3.19 and 3.28 Å. A site of S is empty, and around it Mo–Mo is 3.14 Å, against 3.17 Å in the perfect sheet. The two sites are 2.40 Å apart."}, {"method": "r²SCAN+rVV10, roughly, in the small cell", "above_the_lowest_eV": 0.55, "net_spin_μB": 1, "structure": "One Sb lies 0.19 Å along the normal and 0.46 Å sideways from a site of Mo, with 5 S at 2.44 (×3), 2.46 and 2.50 Å and 4 Mo at 2.87 (×2), 3.32 and 3.35 Å. A site of S is empty, and around it Mo–Mo is 3.30 Å, against 3.17 Å in the perfect sheet. The two sites are 2.40 Å apart."}], "run_times": ["r²SCAN+rVV10 single point in our DFT code (48 atoms): 16 s on 4 vCPUs (AMD EPYC).", "r²SCAN+rVV10 rough relaxations of the search, up to eight in turn, in our DFT code, 18 runs (47 atoms): 36 to 1,359 s each on 4 vCPUs (AMD EPYC 9755).", "relaxations with a learned potential, and not DFT (47 atoms): 6 s on one shared H100.", "r²SCAN+rVV10 single point in our DFT code, 7 runs (107 to 108 atoms): 25 to 106 s each on 16 vCPUs (AMD EPYC, AMD EPYC 9755, Intel Xeon 6975P-C).", "r²SCAN+rVV10 relaxation in our DFT code, 9 runs (107 atoms): 82 to 276 s each on 16 vCPUs (AMD EPYC 9755, Intel Xeon 6975P-C, Intel Xeon Platinum 8375C).", "HSE06 single point in our DFT code (108 atoms): 13 s on one H200.", "HSE06 relaxation in our DFT code, 9 runs (107 atoms): 13 to 28 s each on one H100.", "HSE06 search for a lower electronic state in our DFT code, 7 runs (107 atoms): 31 to 69 s each on one H100.", "r²SCAN+rVV10 search for a lower electronic state in our DFT code, 7 runs (107 atoms): 320 to 450 s each on 16 vCPUs (AMD EPYC 9755, Intel Xeon 6975P-C).", "screened hybrid single point in our DFT code (108 atoms): 22 s on one H200.", "screened hybrid single point with a search for a lower electronic state in our DFT code, 5 runs (107 atoms): 35 to 86 s each on one H100.", "rev-vdW-DF2 single point in our DFT code (108 atoms): 21 s on 16 vCPUs (AMD EPYC).", "rev-vdW-DF2 relaxation with a search for a lower electronic state in our DFT code, 5 runs (107 atoms): 76 to 335 s each on 16 vCPUs (AMD EPYC 9755).", "r²SCAN+rVV10 spin–orbit single point in our DFT code (108 atoms): 10 s on one H200.", "r²SCAN+rVV10 spin–orbit single point with a search for a lower electronic state in our DFT code, 5 runs (107 atoms): 20 to 39 s each on one H100."]}